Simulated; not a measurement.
{"formula": "La3ZnN", "space_group": "R-3c", "property": "surface energy and work function", "of": {"face": "(1 0 -1 1)", "terminations": ["La, with LaZn at 0.41 Å beneath it as cut", "N, with La at 1.04 Å beneath it as cut"]}, "method": {"name": "r²SCAN+rVV10 on a slab", "program": "dft", "known_error": "In our r²SCAN tests, work functions were 0.2 eV too low on average and up to 0.7 (37 faces of 16 crystals), and five elements' mean surface energies within 21% of measurement; compounds' are untested."}, "notes": ["The surface stress is rough: in our test on one face of a metal, it went from 0.8 to 1.9 N/m with the mesh and the thickness.", "The cut breaks 13.7 La–La (3.60 to 3.66 Å), 9.1 La–Zn (3.05 to 3.60 Å) and 6.8 La–N (2.57 Å) bonds per nm², for the two new faces together.", "The slab's two sides differ, so its energy and stress are their means, and any pair of numbers is in the order of the terminations.", "The slab is bare and stoichiometric. A learned potential (PET-OMat) chose its cut and starting positions, from which r²SCAN+rVV10 relaxed it, with its middle held. A reconstruction may have been missed, and no other thickness was tried."], "caution": "Some of these results are doubtful; see the notes after them.", "structure": {"cell": {"a": 7.103, "c": 17.505}, "sites": [["La", "18e", 0.4289, 0, 0.25], ["Zn", "6a", 0, 0, 0.25], ["N", "6b", 0, 0, 0]], "relaxed_in": "r²SCAN+rVV10", "starting_structure": "a calculated one from the Alexandria database", "slab": {"atoms": 30, "thickness_A": 17.4, "surface_cell": {"a": 7.1, "b": 7.13, "gamma": 119.9}}}, "values": {"mean_surface_energy_J_per_m2": 1.24, "work_function_eV": [3.14, 2.93], "mean_tensile_surface_stress_averaged_over_directions_N_per_m": 0.9, "outer_atoms_move_out_from_slab_middle_A": [{"La": 0.04}, {"N": -0.72}]}, "ground_state": {"method": "r²SCAN+rVV10", "program": "dft", "energy_above_hull_meV_per_atom": 0, "magnetic_order": "none"}, "notes_on_the_results": {"notes": ["Another cut of this face gives 1.19 J/m².", "Another cut of this face, which the learned potential puts about as low or lower, wasn't calculated to the end or failed a check."]}, "run_times": {"this_property": ["The learned potential PET-OMat, first guess at the structure, which DFT may not use (10 atoms): 9 s on 4 vCPUs (AMD EPYC).", "The learned potential PET-OMat, screening and relaxations of candidate slabs, 3 runs (at most 112 atoms): from 35 s (1 face) to 6.5 min (13 faces) on 16 vCPUs, summing to 8.4 min.", "r²SCAN+rVV10 relaxation in a fixed cell, 6 runs (cell with vacuum): from 81 s (30 atoms, 36 k-points, 5 steps) to 9.6 min (60 atoms, 18 k-points, 8 steps) on 16 vCPUs, summing to 27 min.", "r²SCAN+rVV10 single point, 12 runs: from 19 s (10 atoms, 768 k-points) to 5.7 min (60 atoms, 40 k-points, cell with vacuum) on 16 vCPUs, summing to 24 min.", "Together these used 16 vCPU-hours.", "These runs were for 6 cuts of its faces together."]}}